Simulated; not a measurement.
{"formula": "Cs2AmCl6", "space_group": "I4/mmm", "property": "electric field gradients and quadrupole couplings", "method": {"name": "r²SCAN+rVV10", "program": "dft", "known_error": "In our tests on 74 crystals, none a known magnet or with a U, 83 quadrupole couplings lay typically 10% from the measured ones, but small ones can be far off, and in four salts with nearly degenerate d orbitals Fe's Mössbauer splittings were mostly 1.6 to 3 times too large."}, "notes": ["The gradients are for atoms at rest. Vzz is the tensor's principal value of largest size. A coupling is the size of eQVzz/h, for the isotope's tabulated quadrupole moment Q (Stone, IAEA, INDC(NDS)-0833, 2021). A site's number counts its element's sites in the structure's order.", "Spin–orbit coupling is left out, which can move the gradients at and beside Am. In our tests it moved some heavy elements' by next to nothing, and Bi's in Bi₂Se₃ by over half.", "The gradients are those of the magnetic state, whose order, uneven filling of the orbitals or slight distortion can give a site a gradient or an asymmetry that the structure's symmetry forbids. Where it makes a site's atoms differ, the largest is given. An NQR line leaves out the hyperfine field of that order, which would split it.", "The remaining notes are on the crystal's structure and ground state.", "Nearly all the compounds of Am from which the hull is built are copies of like elements' compounds, so a missing competing phase is likelier than usual.", "A partly filled 5f shell has several states in r²SCAN, and a calculation can end in one that is up to 0.1 eV per atom above the lowest, with another gap and another ranking of the magnetic orders. An order of the 5f electrons can distort a crystal far more here than it really does: in our tests it strained a cubic one by 3.5%. In our tests against measurement, r²SCAN bound trivalent americium too weakly, by about 0.8 eV for each Am atom, and tetravalent by 0.4. So it can make americium divalent where it really isn't.", "r²SCAN puts the filled 5f levels of americium too high and the empty ones too low, so the real gap may be much wider than r²SCAN's, as it was by 1.5 to 2 eV in our tests of three dioxides.", "r²SCAN+rVV10 can choose the wrong magnetic order, or give one to a crystal that really has none."], "caution": "The crystal's structure or ground state is in some doubt; see the notes after the results.", "structure": {"cell": {"a": 7.316, "c": 10.645}, "sites": [["Cs", "4d", 0, 0.5, 0.25], ["Am", "2a", 0, 0, 0], ["Cl", "4e", 0, 0, 0.2475], ["Cl", "8h", 0.2485, 0.2485, 0]], "relaxed_in": "r²SCAN+rVV10", "starting_structure": "a guess, made by putting other elements into another crystal's structure, with its cell estimated from like compounds, by learned potentials and a fit to DFT's volumes"}, "values": {"sites": {"Cs": {"Vzz_1e21_V_per_m2": 0.65, "asymmetry": 0.0, "isotope": "133Cs", "quadrupole_coupling_size_MHz": 0.054, "highest_NQR_line_MHz": 0.012}, "Am": {"Vzz_1e21_V_per_m2": null}, "Cl1": {"Vzz_1e21_V_per_m2": -0.24, "asymmetry": 0.0, "Vzz_axis": "along c (towards a neighbouring Am)", "isotope": "35Cl", "quadrupole_coupling_size_MHz": 0.48, "highest_NQR_line_MHz": 0.24}, "Cl2": {"Vzz_1e21_V_per_m2": 7.07, "asymmetry": 0.16, "Vzz_axis": "at right angles to c (towards a neighbouring Am)", "isotope": "35Cl", "quadrupole_coupling_size_MHz": 14.0, "highest_NQR_line_MHz": 7.01}}}, "ground_state": {"method": "r²SCAN+rVV10", "program": "dft", "energy_above_hull_meV_per_atom": 0, "magnetic_order": "ferromagnetic", "kind_of_order_is_decided_in_this_method": false}, "notes_on_the_results": {"notes": ["In 10²¹ V/m², Vzz comes out as −10.4 (asymmetry 0.00) at Am. That isn't given as a value, since the f shell may be partly filled, and this calculation can't be relied on for which of its orbitals are filled.", "By Löwdin's projections, Cl1's p orbital along the axis of Vzz holds 1.79 electrons, and the two across it 1.78 each on average; Cl2's p orbital along the axis of Vzz holds 1.68 electrons, and the two across it 1.81 each on average. These counts move charge from anions to cations, so they compare only between sites with like neighbours, and to about 0.03 electron. In our tests an imbalance of under 0.2 electron followed the gradient poorly.", "The remaining notes are on the crystal's structure and ground state.", "The crystal's relaxation began in space group C2/m with 9 atoms in the primitive cell, and didn't keep that symmetry, though it ended within 0.03 Å of some that it had lacked.", "The ground state's moments on americium are the spins alone, without the orbital moments that spin–orbit coupling brings. The real moments on americium, and their order, may be quite different, or they may vanish.", "The starting and relaxed structures are both distorted forms of one more symmetric crystal, but about different axes of it. The given structure, and any values by direction, are those of one domain of that distortion. A mixture of domains, or warmth, could average the distortion out."]}, "run_times": {"this_property": ["r²SCAN+rVV10 single point with electric field gradients (18 atoms, 72 k-points, spin-polarised): 41 s on 16 vCPUs (AMD EPYC).", "r²SCAN+rVV10 single point (18 atoms, 72 k-points, spin-polarised): 46 s on 16 vCPUs (AMD EPYC).", "Together these used 23 vCPU-minutes."]}}